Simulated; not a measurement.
{"formula": "Hg2CdO2(SO4)", "space_group": "P-1", "property": "Seebeck coefficient against doping and temperature", "of": {"carriers": "holes"}, "method": {"name": "Boltzmann equation at a constant relaxation time, on r²SCAN's bands with spin–orbit coupling", "program": "The DFT code and BoltzTraP2 26.3.1", "known_error": "In our only tests with gaps over 1 eV in r²SCAN, on three oxides and TiCoSb, whose gaps reach 2.2 eV, it fell short of all 14 measured coefficients, typically by a third."}, "notes": ["BoltzTraP2 interpolated the bands from 281 k-points that symmetry leaves distinct, and misses further points near the edges by about 1 meV.", "Each mass is that of one parabolic band with as many holes and the same conductivity or Seebeck coefficient.", "The values without an axis are for grains of all orientations side by side. In so low a symmetry the axes are the conductivity's principal ones, which are found anew at each doping and temperature.", "While one sign of carrier conducts, the coefficient depends on how the relaxation time changes with energy, and not on its length. The second set of values has scattering in proportion to the density of states, which in doped crystals missed measurements by more, nearly always falling short, and sometimes had the wrong sign.", "The highest power factor is sought among the dopings of 10¹⁷ to 10²¹ per cm³ that give the coefficient the carriers' own sign, and leave the Fermi level within 0.5 eV of the gap.", "Doping only moves the Fermi level in the static crystal's bands, which is crude at 10²¹ per cm³. Phonon drag and polarons are left out, and whether the crystal can be so doped or so heated isn't calculated.", "The remaining notes are on the crystal's structure and ground state.", "The gap of an oxide of Zn, Cd, In or tetravalent Sn in r²SCAN is often half the real one."], "structure": {"cell": {"a": 6.803, "b": 7.216, "c": 7.41, "alpha": 73.37, "beta": 66.46, "gamma": 63.3}, "sites": [["Hg", "2i", 0.1577, 0.3605, 0.2851], ["Hg", "2i", 0.3401, 0.6358, 0.7162], ["Cd", "2i", 0.3313, 0.1297, 0.7226], ["S", "2i", 0.2066, 0.8661, 0.195], ["O", "2i", 0.0352, 0.104, 0.6753], ["O", "2i", 0.1478, 0.4703, 0.7644], ["O", "2i", 0.2069, 0.0645, 0.0617], ["O", "2i", 0.3059, 0.691, 0.0806], ["O", "2i", 0.3439, 0.8203, 0.3274], ["O", "2i", 0.4508, 0.2015, 0.3636]], "relaxed_in": "r²SCAN", "starting_structure": "a measured one from the Crystallography Open Database"}, "values": {"net_doping_per_cm3": [1e+18, 1e+19, 1e+20, 1e+21], "seebeck_coefficient_microvolt_per_K": {"300 K": [595, 398, 207, 59], "600 K": [676, 478, 282, 98], "900 K": [717, 519, 321, 129]}, "seebeck_coefficient_with_scattering_by_density_of_states_microvolt_per_K": {"300 K": [544, 347, 162, 34], "600 K": [628, 430, 236, 60], "900 K": [672, 474, 277, 86]}, "seebeck_coefficient_by_axis_microvolt_per_K": {"best conducting": {"300 K": [595, 397, 207, 61], "600 K": [677, 479, 283, 99], "900 K": [718, 519, 322, 130]}, "second": {"300 K": [598, 400, 210, 66], "600 K": [682, 484, 288, 102], "900 K": [720, 522, 324, 128]}, "third": {"300 K": [591, 394, 202, 38], "600 K": [662, 464, 267, 82], "900 K": [707, 509, 312, 127]}}, "conductivity_over_relaxation_time_1e18_per_ohm_m_s": {"300 K": [0.013, 0.13, 1.3, 11], "600 K": [0.012, 0.12, 1.2, 9.9], "900 K": [0.0097, 0.097, 0.95, 7.8]}, "conductivity_over_relaxation_time_by_axis_1e18_per_ohm_m_s": {"best conducting": {"300 K": [0.018, 0.18, 1.8, 16], "600 K": [0.017, 0.17, 1.6, 14], "900 K": [0.014, 0.14, 1.3, 11]}, "second": {"300 K": [0.014, 0.14, 1.4, 13], "600 K": [0.013, 0.13, 1.3, 12], "900 K": [0.011, 0.11, 1.1, 9.1]}, "third": {"300 K": [0.0071, 0.071, 0.7, 5.0], "600 K": [0.0059, 0.059, 0.57, 4.2], "900 K": [0.0045, 0.045, 0.44, 3.4]}}, "fermi_level_below_the_valence_band_top_eV": {"300 K": [-0.11, -0.05, 0.01, 0.15], "600 K": [-0.29, -0.17, -0.04, 0.13], "900 K": [-0.48, -0.3, -0.12, 0.1]}, "conductivity_mass_in_electron_masses": {"300 K": [2.1, 2.1, 2.1, 2.5], "600 K": [2.4, 2.4, 2.4, 2.8], "900 K": [2.9, 2.9, 3.0, 3.6]}, "seebeck_mass_in_electron_masses": {"300 K": [2.2, 2.2, 2.2, 2.0], "600 K": [2.1, 2.1, 2.0, 1.8], "900 K": [1.9, 1.9, 1.9, 1.6]}, "highest_power_factor_over_relaxation_time_1e10_W_per_m_K2_s": {"300 K": 6.3, "600 K": 13, "900 K": 15}, "doping_at_that_power_factor_per_cm3": {"300 K": 3e+20, "600 K": 4e+20, "900 K": 5e+20}, "seebeck_coefficient_at_that_power_factor_microvolt_per_K": {"300 K": 140, "600 K": 169, "900 K": 185}, "gap_of_these_bands_eV": 1.93}, "ground_state": {"method": "r²SCAN", "program": "dft", "energy_above_hull_meV_per_atom": 0, "magnetic_order": "none"}, "notes_on_the_results": {"notes": ["The bands have a gap of 1.93 eV, against a gap of 1.92 eV without spin–orbit coupling.", "Within 0.3 eV of their top, the valence bands have maxima at the zone-boundary point k = (0, 0, 0.5) (one valley). Here k is in the reciprocal axes of the conventional cell. Valleys with a barrier of under 15 meV between them count as one."]}, "run_times": {"this_property": ["r²SCAN+SOC single point with band energies, 3 runs (20 atoms, 36 k-points): from 38 s (bands at 71 k-points) to 2.5 min (bands at 170 k-points) on 16 vCPUs, summing to 4.1 min.", "BoltzTraP2, band interpolation and Boltzmann transport (20 atoms, 10 bands, 281 irreducible k-points): 6 s on 4 vCPUs (AMD EPYC).", "BoltzTraP2, band interpolation and search for valleys (20 atoms, 10 bands, 281 irreducible k-points): 3 s on 4 vCPUs (AMD EPYC).", "Together these used 66 vCPU-minutes."]}}